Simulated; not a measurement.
{"formula": "WSe2", "space_group": "P6_3/mmc", "property": "a dopant's or impurity's charge states, levels and formation energy", "of": {"defect": "interstitial Cu"}, "series": ["Guests between the atoms in WSe2 (P6_3/mmc)", "Cu between the atoms in different crystals"], "results": {"r²SCAN+rVV10": {"method": {"name": "r²SCAN+rVV10 supercell at one k-point, searched from several starting structures in PBEsol, corrected for its size, and set against HSE06's band edges, with the energies of the states that are stable or nearly so from a larger supercell of 114 atoms at four k-points", "program": "VASP 6.6.1 for the supercells and the alignment of the band edges, and our DFT code for the host's permittivities, gap in HSE06 and competing phases, with our own scripts for the search, the relaxations and the size correction", "known_error": "As it's run here, against 10 measured levels of interstitials (all in Si or Ge), this method was 0.08 eV off on average, or 7% of the gap (18% at worst), where guessing mid-gap is 27% off. Any that it didn't find in the gap (2) count as at its edge. That passed our mark. The tests of the method as it's run here weren't blind: the calculation, and our rules for which values count, were refined after results on those cases had been seen, though nothing was fitted to them. Formation energies were checked only for 8 interstitial 3d metals in Si, and were 0.43 eV (16%) from measured ones on average, and mostly too low.", "formation_energies": "They are VASP's, all shifted by under 0.01 eV, which is our DFT code's difference from it on single points at a charge of +1, each with its own elements. That is because VASP's PAW files here are lighter."}, "values": {"host_band_gap_in_HSE06_eV": 1.5, "stable_charges": [1, 0], "transition_levels": [{"charges": "+1/0", "above_valence_band_eV": 1.37, "below_conduction_band_eV": 0.13}], "formation_energy_with_fermi_level_at_valence_band_top_eV": {"+1": 0.75, "0": 2.12, "-1": 3.68}, "formation_energy_with_fermi_level_in_mid_gap_eV": 1.51, "growth_for_these_energies": {"favours_the_defect": "most", "chemical_potentials_from_elements_at_0_K_eV": {"Cu": 0.0}, "in_equilibrium_with": ["elemental Cu"]}, "unpaired_electrons": {"+1": 0, "0": 1}}, "bader_charges": {"method": "Bader's partition of r²SCAN+rVV10's density in our DFT code, on VASP's structures and spins, in units of e. They are usually much smaller than formal charges.", "by_the_cell's_charge": {"+1": {"guest": 0.43, "nearest_neighbours": [{"element": "Se", "count": 4, "mean_charge": -0.63, "in_the_perfect_crystal": -0.59}]}, "0": {"guest": 0.43, "nearest_neighbours": [{"element": "Se", "count": 6, "mean_charge": -0.63, "in_the_perfect_crystal": -0.59}]}}}, "second_code": {"method": "Our DFT code repeated the stable states in r²SCAN+rVV10 as single points on VASP's structures and spins, with its own PAW files and its own energies of the elements. It then searched each for a lower electronic state, with the spin free and the atoms held. The structures, the band edges, any change in a larger supercell and any hydrogen-like estimate are taken from the first calculation, so those aren't checked.", "levels_above_valence_band": {"(+1/0)": {"VASP_eV": 1.37, "dft_eV": 1.39, "difference_as_percent_of_the_gap": 1.1}}, "formation_energy_from_the_elements_in_mid_gap": {"VASP_eV": 1.51, "dft_eV": 1.5, "difference_as_percent": -0.1}, "search_by_charge": {"+1": "It found no state more than 0.05 eV lower.", "0": "It found no state more than 0.05 eV lower."}}}, "HSE06": {"method": {"name": "HSE06 supercell at one k-point, with the atoms relaxed from where r²SCAN+rVV10 left them after a search in PBEsol, and corrected for its size, with r²SCAN+rVV10's changes of energy in a larger supercell of 114 atoms at four k-points", "program": "Our DFT code, after the semilocal runs in VASP 6.6.1, with our own scripts for the search, the relaxations and the size correction", "known_error": "As it's run here, against 9 measured levels of interstitials (all in Si or Ge), this method was 0.13 eV off on average, or 12% of the gap (28% at worst), where guessing mid-gap is 26% off. Any that it didn't find in the gap (2) count as at its edge. That missed our pass mark, since it lacked over a fifth of the levels. It gave no value for 1 more. The tests of the method as it's run here weren't blind: the calculation, and our rules for which values count, were refined after results on those cases had been seen, though nothing was fitted to them."}, "values": {"host_band_gap_eV": 1.51, "stable_charges": [1, 0], "further_charges_may_be_stable": true, "transition_levels": [{"charges": "+1/0", "above_valence_band_eV": 1.45, "below_conduction_band_eV": 0.07, "doubt": "One of its states may have a widely spread carrier, so it is less sure"}]}}, "DD-RSH-CAM": {"method": {"name": "DD-RSH-CAM supercell at one k-point, with the atoms relaxed from where r²SCAN+rVV10 left them after a search in PBEsol, and corrected for its size, with r²SCAN+rVV10's changes of energy in a larger supercell of 114 atoms at four k-points", "program": "Our DFT code, after the semilocal runs in VASP 6.6.1, with our own scripts for the search, the relaxations and the size correction", "known_error": "As it's run here, against 9 measured levels of interstitials (all in Si or Ge), this method was 0.23 eV off on average, or 20% of the gap (54% at worst), and mostly too high, where guessing mid-gap is 26% off. Any that it didn't find in the gap (2) count as at its edge. That missed our pass mark, since it lacked over a fifth of the levels. It gave no value for 1 more. The tests of the method as it's run here weren't blind: the calculation, and our rules for which values count, were refined after results on those cases had been seen, though nothing was fitted to them."}, "values": {"host_band_gap_eV": 1.51, "stable_charges": [1, 0], "further_charges_may_be_stable": true, "transition_levels": [{"charges": "+1/0", "above_valence_band_eV": 1.28, "below_conduction_band_eV": 0.23, "doubt": "One of its states may have a widely spread carrier, so it is less sure"}]}}}, "agreement": "The functionals r²SCAN+rVV10, HSE06 and DD-RSH-CAM agree that this defect can turn positive (a donor level), and that it is stable at a charge of +1 and 0. A level counts here however deep it is, and needn't dope the crystal. Further charges may be stable in HSE06 and DD-RSH-CAM. The one level that can be compared is (+1/0): r²SCAN+rVV10, HSE06 and DD-RSH-CAM put it 91%, 96% and 85% of the way up their gaps, and differ by 11% of the gap. These results aren't independent: the hybrids start from r²SCAN+rVV10's structures and spins, or from each other's, and try no other charge, and r²SCAN+rVV10 takes HSE06's band edges.", "formation_energy_from_the_elements_in_mid_gap": {"about": "The guest comes from its element at 0 K, and any atom that it replaces returns to its own, so no compound limits their chemical potentials. The Fermi level is in the middle of HSE06's gap, and each method has its own lowest charge there. The elements have r²SCAN's structures and magnetic orders in each method, but for weak moments and moves worth under 0.05 eV, and any change that r²SCAN found in a larger supercell is added in each. Unless it's noted otherwise, the r²SCAN and rev-vdW-DF2 values are VASP's, shifted by our DFT code's difference from it on single points in r²SCAN. The HSE06 value comes from the same code and supercells as its levels, with no dispersion forces. The rev-vdW-DF2 value comes from single points in VASP on r²SCAN's structures and spins, at each charge within 0.5 eV of the lowest in r²SCAN. HSE06's and rev-vdW-DF2's formation energies haven't been checked against measurements.", "r²SCAN+rVV10": {"program": "VASP, shifted towards our DFT code", "charge": 1, "energy_eV": 1.5}, "HSE06": {"program": "our DFT code", "charge": 1, "energy_eV": 1.43, "by_charge_with_fermi_level_at_valence_band_top_eV": {"+1": 0.68, "0": 2.12}}, "rev-vdW-DF2": {"program": "VASP, shifted towards our DFT code", "charge": 1, "energy_eV": 1.54}, "agreement": {"on_the_sign": "they agree", "spread_eV": 0.11, "spread_as_percent_of_the_mean_size": 7}}, "explaining_quantities": {"about": "These are for the first supercell, and the charges that came out stable, except those whose energy is only an estimate. Each functional relaxes from the last one's structure, and stops once it's predicted to gain under 8 meV more (16 in r²SCAN, after its first step), so distances may be a few hundredths of an Å off its own minimum, or still the last one's. One k-point can split bonds that should be equal, by as much as 6% for a soft centre in a narrow gap, and so a splitting of that size doesn't show a real distortion. A guest's move off its site may be false too. Orbitals are Kohn–Sham ones at the supercell's one k-point, which misses the band edges, and count from that functional's own valence-band top with no correction for the cell's charge, so they aren't transition levels. The nearest atoms needn't all be bonded.", "host_band_edges_on_r²SCAN+rVV10's_structure_with_the_mean_potentials_aligned": {"r²SCAN+rVV10": {"valence_band_top_eV": 0.0, "conduction_band_bottom_eV": 1.12}, "HSE06": {"valence_band_top_eV": -0.2, "conduction_band_bottom_eV": 1.3}}, "host_static_permittivity_in_r²SCAN_principal_values": [6.3, 14.6, 14.6], "r²SCAN+rVV10": {"moments_and_shares": "within VASP's atomic spheres", "by_charge": {"+1": {"no_atom_moved_in_this_functional": true, "nearest_atoms_Å": {"Se": [2.26, 2.34, 2.34, 2.35], "W": [2.78]}, "largest_move_of_a_host_atom_Å": 0.15, "the_cell's_moment_μB": 0, "highest_filled_orbital": {"eV": -0.25, "percent_on_the_guest": 2}, "lowest_empty_orbital": {"eV": 1.39, "percent_on_the_guest": 2}}, "0": {"no_atom_moved_in_this_functional": true, "nearest_atoms_Å": {"Se": [2.51, 2.53, 2.53, 2.54, 2.54, 2.55]}, "largest_move_of_a_host_atom_Å": 0.07, "the_cell's_moment_μB": 1, "moment_on_the_guest_μB": 0.07, "highest_filled_orbital": {"eV": 1.04, "percent_on_the_guest": 10}, "lowest_empty_orbital": {"eV": 1.17, "percent_on_the_guest": 9}}}}, "HSE06": {"moments_and_shares": "Hirshfeld's and Voronoi's, in our DFT code", "by_charge": {"+1": {"no_atom_moved_in_this_functional": true, "nearest_atoms_Å": {"Se": [2.27, 2.34, 2.35, 2.35], "W": [2.78]}, "largest_move_of_a_host_atom_Å": 0.15, "the_cell's_moment_μB": 0, "highest_filled_orbital": {"eV": -0.29, "percent_on_the_guest": 1}, "lowest_empty_orbital": {"eV": 1.8, "percent_on_the_guest": 3}}, "0": {"no_atom_moved_in_this_functional": true, "nearest_atoms_Å": {"Se": [2.52, 2.53, 2.54, 2.54, 2.55, 2.55]}, "largest_move_of_a_host_atom_Å": 0.07, "the_cell's_moment_μB": 1, "moment_on_the_guest_μB": 0.09, "highest_filled_orbital": {"eV": 1.23, "percent_on_the_guest": 11}, "lowest_empty_orbital": {"eV": 1.6, "percent_on_the_guest": 10}}, "-1": {"is_settled": false, "no_atom_moved_in_this_functional": true, "nearest_atoms_Å": {"Se": [2.51, 2.52, 2.54, 2.54, 2.55, 2.55]}, "largest_move_of_a_host_atom_Å": 0.09, "the_cell's_moment_μB": 0, "highest_filled_orbital": {"eV": 1.28, "percent_on_the_guest": 10}, "lowest_empty_orbital": {"eV": 1.85, "percent_on_the_guest": 1}}}}, "DD-RSH-CAM": {"moments_and_shares": "Hirshfeld's and Voronoi's, in our DFT code", "by_charge": {"+1": {"nearest_atoms_Å": {"Se": [2.28, 2.36, 2.36, 2.36], "W": [2.81]}, "largest_move_of_a_host_atom_Å": 0.15, "the_cell's_moment_μB": 0, "highest_filled_orbital": {"eV": -0.28, "percent_on_the_guest": 1}, "lowest_empty_orbital": {"eV": 1.8, "percent_on_the_guest": 2}}, "0": {"nearest_atoms_Å": {"Se": [2.53, 2.54, 2.55, 2.55, 2.56, 2.56]}, "largest_move_of_a_host_atom_Å": 0.07, "the_cell's_moment_μB": 1, "moment_on_the_guest_μB": 0.08, "highest_filled_orbital": {"eV": 1.22, "percent_on_the_guest": 10}, "lowest_empty_orbital": {"eV": 1.65, "percent_on_the_guest": 9}}, "-1": {"is_settled": false, "nearest_atoms_Å": {"Se": [2.52, 2.54, 2.54, 2.55, 2.56, 2.56]}, "largest_move_of_a_host_atom_Å": 0.09, "the_cell's_moment_μB": 0, "highest_filled_orbital": {"eV": 1.25, "percent_on_the_guest": 9}, "lowest_empty_orbital": {"eV": 1.85, "percent_on_the_guest": 1}}}}}, "structure": {"host": {"relaxed_in": "r²SCAN+rVV10", "relaxed_by": "our DFT code", "cell": {"a": 3.3, "c": 13.151}, "sites": [["W", "2c", "1/3", "2/3", 0.25], ["Se", "4f", "1/3", "2/3", 0.6234]], "starting_structure": "a measured one from the Crystallography Open Database"}, "defect_in_r²SCAN+rVV10": {"supercell_vectors_Å": [[9.9, 0.0, 0.0], [4.95, 8.574, 0.0], [0.0, 0.0, 13.151]], "the_16_nearest_atoms_from_the_guest_by_charge_Å": {"+1": [["Se", 0.0, 0.04, -2.26], ["Se", -1.75, -1.01, 1.17], ["Se", 1.77, -1.0, 1.17], ["Se", 0.01, 2.04, 1.17], ["W", 0.0, 0.0, 2.78], ["Se", -1.65, -2.82, -2.17], ["Se", 1.66, -2.82, -2.16], ["Se", -3.3, 0.04, -2.17], ["Se", 3.31, 0.04, -2.17], ["Se", -1.65, 2.9, -2.16], ["Se", 1.65, 2.9, -2.16], ["Se", 0.01, -3.81, 1.17], ["Se", -3.3, 1.92, 1.18], ["Se", 3.32, 1.92, 1.18], ["W", -1.67, -0.93, -3.84], ["W", 1.69, -0.93, -3.84]], "0": [["Se", 0.01, -1.88, 1.67], ["Se", -1.63, 0.96, 1.68], ["Se", 0.01, 1.89, -1.68], ["Se", -1.64, -0.95, -1.69], ["Se", 1.65, -0.94, -1.69], ["Se", 1.66, 0.96, 1.67], ["W", -1.64, -0.94, 3.34], ["W", 1.66, -0.95, 3.34], ["W", 0.01, 1.92, 3.34], ["W", -1.64, 0.96, -3.35], ["W", 0.02, -1.9, -3.35], ["W", 1.67, 0.96, -3.36], ["Se", -3.29, -1.89, 1.68], ["Se", -3.29, 1.91, -1.69], ["Se", 0.01, -3.81, -1.68], ["Se", 3.31, -1.89, 1.67]]}}}, "notes": {"on all the methods": ["Charges from +3 to −1 were calculated, in a supercell of 54 atoms whose images lie 9.9 Å apart. There, at one mean-value k-point, away from Γ, VASP relaxed 53 defect structures with PBEsol, and then, with r²SCAN+rVV10, the best at each charge that the defect held. A relaxation stops, often at its first step in the second functional, once it is predicted to gain under 4 meV more in the first or 8 meV in the second (16 after its first step), and that gain is counted. One that runs out of steps may have up to 50 meV left. The size correction (after Kumagai and Oba) uses a static permittivity of 6.4 to 14.6 by axis. That correction takes the crystal as uniform, and served for the search's comparisons of sites, structures and spins in PBEsol and r²SCAN+rVV10, and for relaxation energies. For the formation energies and levels it was then replaced, in each functional and supercell, by a like correction for a Gaussian charge in a stack of dielectric slabs, one for each layer, with 0.7 Å of vacuum between them and the same overall permittivities. That includes a dipole across the nearest gap between layers, whose size was matched to the far atoms' potentials. None of the tests against measurements used the slabs. Of the structures in PBEsol, 36 began from random places, at charges of +1, 0 and −1. Where PBEsol left other forms near the best there, the lowest few were relaxed in r²SCAN+rVV10 too. Last, three in PBEsol began from the best structure of a nearby charge. That stage found no clearly lower state that is counted.", "Only its likeliest places and some random ones were calculated, so a lower one may have been missed.", "A guest that takes a host atom's site, and leaves that atom between the others, can count as this defect too, but the search often misses such forms. The values aren't compared with those of the two as separate defects, which may cost less.", "Only the nearest neighbours are listed, so longer bonds may be left out.", "Every value leaves out spin–orbit coupling, which in r²SCAN+rVV10 narrows the host's gap by 0.08 eV (7%).", "The host was relaxed with its symmetry kept. On a coarser k-mesh that both codes took, VASP's gap with the supercell's PAW files differs from our DFT code's in HSE06 by +0.019 eV (+1.3%), and in DD-RSH-CAM by +0.040 eV (+2.7%).", "DD-RSH-CAM's share of exact exchange comes from the electronic permittivity in r²SCAN, and wasn't made self-consistent. Fitted to the screening in the random-phase approximation on r²SCAN's bands, its inverse range is 1.36 Å⁻¹.", "The search can still miss a lower structure. In 91 settled defects of a random sample, twelve further random starting structures at each charge that they held lowered the least energy at some Fermi level by over 0.1 eV in 11, in r²SCAN's first supercell. The median of those falls was 0.4 eV (17% of the gap), and the largest 1.9 eV. Counting unstable charges too, 27 of 424 states fell by over 0.1 eV. This record's values include no such further random structures.", "To scale any error here, 0.1 eV is 6.7% of this crystal's gap in HSE06. The tests and other runs of ours that the methods' notes cite mostly used earlier builds of the programs."], "on r²SCAN+rVV10": ["Aligned by the mean electrostatic potential, HSE06's valence-band top lies 0.20 eV below r²SCAN+rVV10's, and its conduction-band bottom 0.18 eV above r²SCAN+rVV10's, whose gap is 1.12 eV with the supercell's settings. Unless it is said below, a deep level stays put while those edges move, so its depth changes by that edge's shift.", "With r²SCAN+rVV10, VASP also relaxed the states that are stable or nearly so in a larger supercell, of 114 atoms whose images lie 14.4 Å apart, and corrected them likewise. That changed their energies by +0.01 eV at +1, −0.06 eV at 0 and −0.12 eV at −1. In that cell they and the perfect crystal were last relaxed with four k-points in place of one, which by itself changed their energies by up to 0.02 eV, except that a state with a trapped or a widely spread carrier kept one, and takes that change from a state without it. The results include those changes, while the structures are the first cell's. Any other charge takes the change of the nearest one that was repeated. Counting from the valence-band top, the first cell alone gave (+1/0) at 1.43 eV.", "Where one more hole or electron leaves the structure and the other spins much as they were, the number of such carriers that are taken to move with their band edge grows by at most one, and beyond the stable charges it doesn't fall. ", "No negative state was found to be stable in the gap (though the crossing (0/−1) lies only 0.06 eV inside the conduction band).", "At a charge of +1, it has 4 Se at 2.26 to 2.35 Å. At a charge of 0, with one unpaired electron and 63% of the atoms' spin on six W and one Cu, it has 6 Se at 2.51 to 2.55 Å.", "Each layer's mean position in its plane was held, since in a supercell one defect can make whole layers slide, as it couldn't in a large crystal. Where Cu has a partly filled d or f shell, its levels are less sure, since r²SCAN misplaces such a shell.", "At a charge of −1, where it isn't stable, the last carriers may be the band's own, which only so small a cell holds near the defect.", "The chemical potentials rest on energies at 0 K in r²SCAN+rVV10, by our DFT code, of the elements, the host and any competing phases, each relaxed within its symmetry and searched for lower magnetic states in small cells. Those phases were picked from lists of known and predicted crystals by earlier calculations and learned potentials' estimates, so one may have been missed. Unmeasured cells that seem to be only the host with a little of the guest weren't counted."], "on HSE06": ["Our DFT code then relaxed the perfect cell and three of the defect's structures in HSE06, on the same lattice but without dispersion forces. The perfect cell's atoms moved by up to 0.01 Å, which gained 0.03 eV, and the defect's structures were given the same moves beforehand. The valence-band top and the gap of 1.51 eV are HSE06's by our DFT code for the crystal's own cell, whose atoms were relaxed likewise, but on a k-mesh and with its symmetry kept. That widened the gap by 0.01 eV.", "A carrier is widely spread in the hybrid. Such an electron's level is less sure, and for interstitial 3d metals in Si has come out too shallow. The levels beside a charge of −1 aren't settled.", "A charge of −1 isn't counted, since its last carriers are probably the band's own, which only so small a cell holds near the defect.", "At each structure's end our DFT code searched for a lower electronic state, with the net spin free. The atoms were held in that search, so it can miss a state that is lower only once they have moved. For the states that count it found none more than 0.03 eV lower.", "With r²SCAN+rVV10, VASP also relaxed the states that are stable or nearly so in a larger supercell, of 114 atoms whose images lie 14.4 Å apart, and corrected them likewise. That changed their energies by +0.01 eV at +1, −0.06 eV at 0 and −0.12 eV at −1. In that cell they and the perfect crystal were last relaxed with four k-points in place of one, which by itself changed their energies by up to 0.02 eV, except that a state with a trapped or a widely spread carrier kept one, and takes that change from a state without it. HSE06 wasn't run in that cell, and its energies at those charges are given the same changes. Any other charge takes the change of the nearest one that was repeated.", "As the Fermi level rises through the gap, the defect's charge seems to go from +1 to 0, then −1. (+1/0) lies 1.45 eV above the valence-band top and 0.07 eV below the conduction-band bottom. (0/−1) isn't settled, and came out 1.49 eV above the valence-band top and 0.02 eV below the conduction-band bottom.", "Counting from the valence-band top, the study from r²SCAN+rVV10's energies, in HSE06's gap of 1.50 eV on r²SCAN's structure, has (+1/0) at 1.37 eV.", "At a charge of +1, it has 4 Se at 2.27 to 2.35 Å. At a charge of 0, with one unpaired electron, it has 6 Se at 2.52 to 2.55 Å. At a charge of −1, it has 6 Se at 2.51 to 2.55 Å.", "The defect's own relaxation in HSE06 gained 0.00 eV at +1, 0.00 eV at 0 and 0.00 eV at −1. At a charge of 0 and −1 a carrier has a wide orbital, which in so small a cell gains up to 0.12 eV too much by exchange with itself, so it may be bound that much less.", "Each layer's mean position in its plane was held, since in a supercell one defect can make whole layers slide, as it couldn't in a large crystal. Where Cu has a partly filled d or f shell, its levels are less sure, since its starting structures and spins come from semilocal functionals, and a hybrid too can misplace such a shell."], "on DD-RSH-CAM": ["Our DFT code then relaxed the perfect cell and three of the defect's structures in DD-RSH-CAM, on the same lattice but without dispersion forces. The perfect cell's atoms moved by up to 0.01 Å, which gained 0.02 eV, and the defect's structures were given the same moves beforehand. The valence-band top and the gap of 1.51 eV are DD-RSH-CAM's by our DFT code for the crystal's own cell, whose atoms were relaxed likewise, but on a k-mesh and with its symmetry kept. That widened the gap by 0.01 eV. DD-RSH-CAM's share of exact exchange falls from 100% at short range to 8% at long range, which is the inverse of the crystal's electronic permittivity, and is half way between at 0.4 Å. Where a band edge is made of d levels whose shell isn't full, DD-RSH-CAM's gap can be far too wide: by 1 to 3 eV in the monoxides from MnO to NiO (Liu et al., 2020, J. Phys.: Condens. Matter 32, 015502). In our tests it is 0.7 eV too wide in TiO₂, whose shell is empty, and in LiCoO₂, whose cobalt has no moment, it is 6.5 eV where HSE06 gives 4.2.", "A carrier is widely spread in the hybrid. Such an electron's level is less sure, and for interstitial 3d metals in Si has come out too shallow. The levels beside a charge of −1 aren't settled.", "A charge of −1 isn't counted, since its last carriers are probably the band's own, which only so small a cell holds near the defect.", "At each structure's end our DFT code searched for a lower electronic state, with the net spin free. The atoms were held in that search, so it can miss a state that is lower only once they have moved. For the states that count it found none more than 0.03 eV lower.", "With r²SCAN+rVV10, VASP also relaxed the states that are stable or nearly so in a larger supercell, of 114 atoms whose images lie 14.4 Å apart, and corrected them likewise. That changed their energies by +0.01 eV at +1, −0.06 eV at 0 and −0.12 eV at −1. In that cell they and the perfect crystal were last relaxed with four k-points in place of one, which by itself changed their energies by up to 0.02 eV, except that a state with a trapped or a widely spread carrier kept one, and takes that change from a state without it. DD-RSH-CAM wasn't run in that cell, and its energies at those charges are given the same changes. Any other charge takes the change of the nearest one that was repeated.", "As the Fermi level rises through the gap, the defect's charge seems to go from +1 to 0, then −1. (+1/0) lies 1.28 eV above the valence-band top and 0.23 eV below the conduction-band bottom. (0/−1) isn't settled, and came out 1.50 eV above the valence-band top and 0.01 eV below the conduction-band bottom.", "Counting from the valence-band top, the study from r²SCAN+rVV10's energies, in HSE06's gap of 1.5 eV, has (+1/0) at 1.37 eV. That puts (+1/0) 0.13 eV below HSE06's conduction-band bottom.", "At a charge of +1, it has 4 Se at 2.28 to 2.36 Å. At a charge of 0, with one unpaired electron, it has 6 Se at 2.53 to 2.56 Å. At a charge of −1, it has 6 Se at 2.52 to 2.56 Å.", "The defect's own relaxation in DD-RSH-CAM gained 0.02 eV at +1, 0.01 eV at 0 and 0.01 eV at −1. At a charge of 0 and −1 a carrier has a wide orbital, which in so small a cell gains up to 0.15 eV too much by exchange with itself, so it may be bound that much less.", "The following capture's numbers are only for information, and aren't settled, since a carrier has a wide orbital, which so small a cell confines. At a charge of 0 the defect can capture a hole from the valence-band top, which frees 1.28 eV. The atoms then rearrange, by 15.6 amu^½ Å in mass-weighted distance, and give 0.04 eV to phonons, so the emission peaks at 1.24 eV. An atom moves by 1.5 Å or more, even to the nearest copy of the final structure. They relax too little within the cell for the phonons' energy to be told from noise, but by a classical estimate the band is 0.11 eV wide at half its height at 300 K. As it came, that energy is 17 meV, for a Huang–Rhys factor of 2.3, which is only for information. The two states' parabolas cross 9.7 eV up, which is the classical barrier to capture without light. Any error in DD-RSH-CAM's gap passes into these energies.", "Each layer's mean position in its plane was held, since in a supercell one defect can make whole layers slide, as it couldn't in a large crystal. Where Cu has a partly filled d or f shell, its levels are less sure, since its starting structures and spins come from semilocal functionals, and a hybrid too can misplace such a shell."]}, "run_times": ["HSE06 single point, with a search for lower states, in our DFT code (54 atoms): 324 s on 8 vCPUs (AMD EPYC).", "HSE06 relaxation, with a search for lower states, in our DFT code (54 atoms): 204 s on 8 vCPUs (AMD EPYC).", "HSE06 band edges of the host in our DFT code, 2 runs (6 atoms): 7 to 9 s each on 16 vCPUs (AMD EPYC).", "HSE06 relaxation of the host's own cell in our DFT code (6 atoms): 26 s on 8 vCPUs (Intel Xeon).", "HSE06 relaxation, with a search for lower states, in our DFT code, 3 runs (55 atoms): 16 to 29 s each on one H200.", "DD-RSH-CAM single point, with a search for lower states, in our DFT code (54 atoms): 507 s on 8 vCPUs (AMD EPYC).", "DD-RSH-CAM relaxation, with a search for lower states, in our DFT code, 2 runs (54 to 55 atoms): 276 to 1,616 s each on 8 vCPUs (AMD EPYC, Intel Xeon).", "DD-RSH-CAM band edges of the host in our DFT code, 2 runs (6 atoms): 6 to 12 s each on 16 vCPUs (AMD EPYC).", "DD-RSH-CAM relaxation of the host's own cell in our DFT code (6 atoms): 17 s on 8 vCPUs (Intel Xeon).", "DD-RSH-CAM relaxation, with a search for lower states, in our DFT code, 3 runs (55 atoms): 41 to 46 s each on one H200.", "DD-RSH-CAM single point, with a search for lower states, in our DFT code (55 atoms): 13 s on one H200.", "HSE06 single point of a reference in our DFT code (1 atoms): 14 s on 8 vCPUs (AMD EPYC).", "r²SCAN+rVV10 single point, with a search for lower states, in our DFT code, 3 runs (54 to 55 atoms): 150 to 246 s each on 8 vCPUs (AMD EPYC, Intel Xeon).", "r²SCAN+rVV10 single point of a reference in our DFT code (1 atoms): 3 s on 8 vCPUs (AMD EPYC)."]}